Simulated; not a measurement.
{"formula": "Ca4CrCo2C5", "space_group": "C2/m", "property": "orbital make-up of the electronic states", "method": {"name": "r²SCAN, with Löwdin's projections of the states", "program": "our DFT code", "known_error": "In our tests on 61 crystals, our DFT code and VASP agreed within 0.05 eV on a centre and 1 point on a share nine times in ten, but another choice of orbitals often changes a share by 10 to 60% of itself, and typically moves a centre by 0.1 eV, or by 0.3 for an early metal's d and 0.7 for a metal's p."}, "notes": ["Our DFT code projects the states on free atoms' orbitals, made orthogonal by Löwdin's method, and our own script averages over energy, so counts and shares are approximate.", "A shell's centre is the mean energy of the middle 80% of its filled states, over all its element's atoms, and its marks are the means around their 10% and 90% points. Its count includes its share of the bonds, so a formally empty shell has one too.", "Energies are from the Fermi level, and states are counted down to −12 eV, or −17 for Cr 3d and C 2p. A shell may have gaps between its marks, so its centre is a mean and needn't be a level. Weight in a distant band can pull a mark far out, and the centre too.", "Densities of states are of both spins, and are converged to about 5%, except beside narrow peaks and in dips. Those at the Fermi level are averaged over about 0.1 eV, so beside a steep edge they take in its tail.", "The rest of the states lies in shells that aren't named, such as most elements' outer s, or in no orbital, as between the atoms. Most metals' empty p shells aren't projected on, so their neighbours' counts and shares take in part of that weight.", "The empty d shell of Ca is projected on for the shares, and not for the counts.", "The d shell of Ca is wide enough to take in part of the neighbours' states, so its weight at the Fermi level can be too high.", "The remaining notes are on the crystal's structure and ground state.", "r²SCAN puts the magnetic metals Cr, Fe and Co too low in energy beside many of their compounds, so one that has been made can seem unstable, most of all where that element is among its competing phases.", "r²SCAN can give a metal moments that are too large, or that the real one lacks, and can choose the wrong order."], "caution": "The crystal's structure or ground state is in some doubt; see the notes after the results.", "values": {"filled_shells": {"Cr 3d": {"electrons_per_atom": 5.0, "centre_eV": -1.99, "lower_mark_eV": -4.7, "upper_mark_eV": -0.4}, "Co 3d": {"electrons_per_atom": 8.0, "centre_eV": -1.39, "lower_mark_eV": -3.9, "upper_mark_eV": -0.5}, "C 2p": {"electrons_per_atom": 3.5, "centre_eV": -4.44, "lower_mark_eV": -8.4, "upper_mark_eV": -1.8}}, "states_at_the_fermi_level_per_eV_per_atom": 0.34, "mean_states_per_eV_per_atom_in_ranges_from_the_fermi_level": {"−1.5 to 0 eV": 0.89, "−0.3 to 0 eV": 0.27, "0 to 0.3 eV": 0.39, "0 to 1.5 eV": 0.39}, "shares_at_the_fermi_level_percent": {"Co 3d": 34, "C 2p": 22, "Ca 3d": 16, "Cr 3d": 15, "the rest": 14}, "states_at_the_fermi_level_per_eV_per_atom_of_its_element": {"Ca 3d": 0.16, "Cr 3d": 0.61, "Co 3d": 0.69, "C 2p": 0.18}}, "structure": {"cell": {"a": 11.077, "b": 3.885, "c": 9.767, "beta": 112.49}, "sites": [["Ca", "4i", 0.1017, 0, 0.3984], ["Ca", "4i", 0.2482, 0, 0.8322], ["Cr", "2a", 0, 0, 0], ["Co", "4i", 0.4592, 0, 0.1619], ["C", "2b", 0, 0.5, 0], ["C", "4i", 0.3271, 0, 0.3884], ["C", "4i", 0.3979, 0, 0.3087]], "relaxed_in": "r²SCAN", "starting_structure": "a calculated one, made by putting other elements into a structure from the Materials Project or the Crystallography Open Database and relaxing it with the learned potential PET-OMat"}, "ground_state": {"method": "r²SCAN", "program": "our DFT code", "energy_above_hull_meV_per_atom": 108, "magnetic_order": "antiferromagnetic", "kind_of_order_is_decided_in_this_method": false}, "notes_on_the_results": {"notes": ["Within 1.5 eV of the Fermi level the density of states, per eV and atom and averaged over about 0.1 eV, is highest (1.29) at −0.95 eV. It stays above half of that from −1.53 to −0.33 eV, which reaches beyond those 1.5 eV. Within 1.5 eV of the Fermi level it is lowest (0.19) at +0.45 eV.", "The remaining notes are on the crystal's structure and ground state.", "The magnetic order is undecided, since the lowest states are too close to rank with confidence."]}, "run_times": {"this_property": ["Our DFT code, r²SCAN single point with density of states, 2 runs (24 atoms, 10×10×10 k-mesh, 18×18×18 k-mesh for the density of states, spin-polarised): 23 to 24 min each on 16 vCPUs (AMD EPYC).", "Of these, the runs added for the analysis of the shells (methods run: r²SCAN) used 6.1 vCPU-hours.", "Of these, the runs added for the analysis of the Fermi level (methods run: r²SCAN) used 6.4 vCPU-hours.", "A calculation may also rest on runs that weren't added for it."]}}